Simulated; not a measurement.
{"formula": "Ba2Cu2NpS5", "space_group": "C2/m", "property": "altermagnetism and spin splitting", "method": {"name": "r²SCAN", "program": "dft", "known_error": "Its classing of a given order agreed with a second analysis for all 137 antiferromagnets in our tests, so it is as sure as the calculated order and structure."}, "notes": ["These values belong to the calculated collinear order, which may well not be the real one, and another order would have others.", "The values leave out spin–orbit coupling.", "The remaining notes are on the crystal's structure and ground state.", "A partly filled 5f shell has several states in r²SCAN, and a calculation can end in one that is up to 0.1 eV per atom above the lowest, with another gap and another ranking of the magnetic orders.", "The moments on neptunium are the spins alone, without the orbital moment, which opposes the spin and is usually as large or larger. The real moments on neptunium, and their order, may be quite different, or they may vanish.", "r²SCAN puts the filled 5f levels of neptunium too high and the empty ones too low, so the real gap may be much wider than r²SCAN's.", "With spin–orbit coupling a gap in r²SCAN is usually too narrow, so it needn't be nearer the real one than the gap without.", "r²SCAN can choose the wrong magnetic order, or give one to a crystal that really has none."], "caution": "The crystal's structure or ground state is in some doubt; see the notes after the results.", "values": {"is_altermagnet": false, "largest_spin_moment_within_a_sphere_μB": 3.0}, "structure": {"cell": {"a": 13.639, "b": 4.076, "c": 9.35, "beta": 115.97}, "sites": [["Ba", "4i", 0.1769, 0, 0.6986], ["Cu", "4i", 0.4472, 0, 0.7025], ["Np", "2a", 0, 0, 0], ["S", "2d", 0, 0.5, 0.5], ["S", "4i", 0.1432, 0, 0.3071], ["S", "4i", 0.3891, 0, 0.0649]], "relaxed_in": "r²SCAN", "starting_structure": "a calculated one, made by putting other elements into a structure from the Materials Project or the Crystallography Open Database and relaxing it with the learned potential PET-OMat"}, "ground_state": {"method": "r²SCAN", "program": "dft", "energy_above_hull_meV_per_atom": 0, "magnetic_order": "antiferromagnetic", "kind_of_order_is_decided_in_this_method": false}, "notes_on_the_results": {"notes": ["In the calculated order, spins are parallel out to 4.08 Å, and opposed in all of the Np–Np pairs at 7.12 Å and in none at 8.15 Å. The real crystal's pattern can be another.", "It isn't an altermagnet, since a translation takes one spin's atoms to the other's, which makes the two spins' bands the same at every k-point. None of the orders that were searched is one.", "The remaining notes are on the crystal's structure and ground state.", "The magnetic order is undecided, since the lowest states are too close to rank with confidence.", "The gap depends on the order: in r²SCAN and on the same k-points, another state, with a net moment of 3.0 μB per formula unit, has a gap that is 0.07 eV narrower."]}}